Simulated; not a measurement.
{"formula": "CaAlO(BO3)", "space_group": "Ccc2", "property": "surface energy and band edges", "of": {"face": "(1 3 0)", "termination": "O, with O (out of 3 O) at 0.27 Å, CaAl at 0.86 Å, AlO at 0.98 Å, O2B at 1.21 Å, 2 O (out of 3 O) at 2.57 Å, O at 2.75 Å and CaB at 3.23 Å beneath it as cut"}, "method": {"name": "r²SCAN on a slab, with HSE06 for the band edges that are marked so", "program": "dft", "known_error": "In our tests on ten faces, ionisation energies were on average 0.4 eV off in HSE06 and 0.8 in r²SCAN, and up to 1.1 and 1.7 too low (MgO), and seven faces' affinities 0.3 and 0.4 eV off on average, and up to 0.9 and 1.2; the surface energy is untested."}, "notes": ["The band edges are the crystal's own, and leave out the face's states in the gap.", "The cut isn't flat, but goes round some atoms.", "The cut breaks 12.0 Ca–O (2.33 to 2.35 Å) bonds per nm², for the two new faces together.", "The slab is bare and stoichiometric. A learned potential (PET-OMat) chose its cut and starting positions, from which r²SCAN relaxed it, with its middle held. A reconstruction may have been missed.", "The remaining notes are on the crystal's structure and ground state.", "The gap in r²SCAN is typically 20 to 30% too narrow, by our tests."], "values": {"surface_energy_J_per_m2": 0.89, "ionisation_energy_eV": 8.0, "electron_affinity_eV": 2.55, "ionisation_energy_hse06_eV": 8.84, "electron_affinity_hse06_eV": 2.25, "gap_at_face_eV": 4.14, "filled_surface_states_above_valence_top_eV": 1.32, "tensile_surface_stress_averaged_over_directions_N_per_m": -0.2, "outer_atoms_move_out_from_slab_middle_A": {"O": -0.14}}, "structure": {"cell": {"a": 8.259, "b": 15.232, "c": 5.751}, "sites": [["Ca", "8d", 0.1426, 0.093, 0], ["Al", "8d", 0.0136, 0.294, 0.2713], ["B", "8d", 0.2368, 0.39, 0.5342], ["O", "8d", 0.0316, 0.2332, 0.018], ["O", "8d", 0.131, 0.0579, 0.5632], ["O", "8d", 0.1511, 0.3671, 0.7316], ["O", "8d", 0.1881, 0.3611, 0.3169]], "relaxed_in": "r²SCAN", "starting_structure": "a measured one from the Crystallography Open Database", "slab": {"atoms": 140, "thickness_A": 21.6, "surface_cell": {"a": 5.75, "b": 14.54, "gamma": 90.0}}}, "ground_state": {"method": "r²SCAN", "program": "dft", "energy_above_hull_meV_per_atom": 10, "magnetic_order": "none"}, "notes_on_the_results": {"notes": ["Another cut of this face gives 0.86 J/m²."]}, "run_times": {"this_property": ["The learned potential PET-OMat, first guess at the structure, which DFT may not use (28 atoms): 11 s on 4 vCPUs (AMD EPYC).", "The learned potential PET-OMat, screening and relaxations of candidate slabs, 4 runs: from 3.7 min (at most 128 atoms, 1 face) to 15 min (at most 128 atoms, 13 faces) on 16 vCPUs (AMD EPYC), summing to 32 min.", "r²SCAN relaxation in a fixed cell (56 atoms, 6 k-points, cell with vacuum, 5 steps): 4 s on one H100 GPU.", "r²SCAN relaxation in a fixed cell, 7 runs (6 k-points, cell with vacuum): from 31 s (56 atoms, 5 steps) to 1.9 min (140 atoms, 7 steps) on 16 vCPUs (AMD EPYC), summing to 7.4 min.", "r²SCAN single point, 5 runs: from 18 s (28 atoms, 48 k-points) to 90 s (56 atoms, 12 k-points, cell with vacuum) on 4 vCPUs, summing to 3.7 min.", "r²SCAN single point, 10 runs (cell with vacuum): from 18 s (56 atoms, 6 k-points) to 89 s (140 atoms, 8 k-points) on 16 vCPUs (AMD EPYC), summing to 6.8 min.", "r²SCAN single point with band energies, 4 runs (cell with vacuum): from 93 s (84 atoms, 12 k-points, bands at 22 k-points) to 4.5 min (140 atoms, 8 k-points, bands at 18 k-points) on 16 vCPUs (AMD EPYC), summing to 12 min.", "r²SCAN single point with band energies, 2 runs (28 atoms, bands at 1 k-point): 20 s (24 k-points) and 22 s (32 k-points) on 4 vCPUs (AMD EPYC).", "HSE06 single point (28 atoms, 24 k-points): 25 s on 16 vCPUs (AMD EPYC).", "HSE06 single point, 4 runs (cell with vacuum): from 8.3 min (56 atoms, 6 k-points) to 47 min (84 atoms, 3 k-points) on 16 vCPUs (AMD EPYC), summing to 1.9 h.", "Together these used 46 vCPU-hours and 4 s of an H100.", "These runs were for 4 cuts of its faces together."]}}